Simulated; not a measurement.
{"series": "Dopants on 6.25% of the Ga sites of GaSb (1.1×10²¹ cm⁻³)", "what_changes": "the dopant", "about": "These values are gathered from the members' own records, and the series may have further members that aren't given here. A pair of members is compared in the methods that have both. The methods disagree on it if two put it in opposite orders, each by more than any stated margin, and it's otherwise too close to tell if one is within that margin. Signs are counted likewise. A percentage is null where the mean size is within the margin. Agreement between methods doesn't show that they're right.", "quantities": [{"quantity": "free electrons for each dopant, with holes negative", "methods_and_checks": ["Plane-wave PAW calculations in VASP 6.6.1 (our patched build) of ordered supercells with the undoped lattice, on r²SCAN's structures (with rVV10 in a layered host), with no spin–orbit coupling. Our own script unfolds their bands onto the host's."], "members": [{"member": "Be", "HSE06": -1.0, "r²SCAN": -1.0, "TASK": -1.0, "LAK": -1.0}, {"member": "C", "note": "In HSE06, r²SCAN, TASK and LAK its carriers are neither clearly free nor clearly bound. In HSE06, r²SCAN, TASK and LAK a band edge isn't well defined."}, {"member": "Mg", "HSE06": -1.0, "r²SCAN": -1.0, "TASK": -1.0, "LAK": -1.0}, {"member": "Si", "HSE06": 1.0, "r²SCAN": 1.0, "TASK": 1.0, "LAK": 1.0}, {"member": "Zn", "HSE06": -1.0, "r²SCAN": -1.0, "TASK": -1.0, "LAK": -1.0}, {"member": "Ge", "note": "In r²SCAN and LAK its effect on the Fermi level is uncertain. In r²SCAN and LAK it mixes so much with the band that its mass is rough.", "HSE06": 1.0, "r²SCAN": 1.0, "TASK": 1.0, "LAK": 1.0}, {"member": "Cd", "HSE06": -1.0, "r²SCAN": -1.0, "TASK": -1.0, "LAK": -1.0}, {"member": "Sn", "HSE06": 1.0, "r²SCAN": 1.0, "TASK": 1.0, "LAK": 1.0}], "agreement": {"margin": 0.15, "all methods": {"on_each_member's_sign": {"agree": 7, "disagree": 0}, "on_each_pair's_order": {"agree": 12, "disagree": 0, "too_close_to_tell": 9}}, "r²SCAN against HSE06": {"on_each_member's_sign": {"agree": 7, "disagree": 0}, "on_each_pair's_order": {"agree": 12, "disagree": 0, "too_close_to_tell": 9}, "mean_difference": 0.0, "mean_absolute_difference_as_percent_of_the_mean_size": 0.0, "mean_absolute_difference_in_changes_between_members_as_percent_of_their_mean_size": 0.0}, "TASK against HSE06": {"on_each_member's_sign": {"agree": 7, "disagree": 0}, "on_each_pair's_order": {"agree": 12, "disagree": 0, "too_close_to_tell": 9}, "mean_difference": 0.0, "mean_absolute_difference_as_percent_of_the_mean_size": 0.0, "mean_absolute_difference_in_changes_between_members_as_percent_of_their_mean_size": 0.0}, "LAK against HSE06": {"on_each_member's_sign": {"agree": 7, "disagree": 0}, "on_each_pair's_order": {"agree": 12, "disagree": 0, "too_close_to_tell": 9}, "mean_difference": 0.0, "mean_absolute_difference_as_percent_of_the_mean_size": 0.0, "mean_absolute_difference_in_changes_between_members_as_percent_of_their_mean_size": 0.0}}}, {"quantity": "the change in the gap between the host's band edges, at the undoped lattice, in eV", "methods_and_checks": ["Plane-wave PAW calculations in VASP 6.6.1 (our patched build) of ordered supercells with the undoped lattice, on r²SCAN's structures (with rVV10 in a layered host), with no spin–orbit coupling. Our own script unfolds their bands onto the host's. None of these functionals has the carriers' dynamical screening, which narrows a real doped crystal's gap, and only the hybrid has part of their exchange. The gap's narrowing by carriers missed our check: for Si in β-Ga₂O₃ and Zn in GaAs, HSE06 gave only about 12% of that inferred from measurements, and the meta-GGAs about 5%. For 11 isovalent dopants in tetrahedral hosts and In₂O₃, HSE06's change of gap, with the lattice free, always had the measured sign, and a median error of 0.02 eV, or 18% (15 to 34% in the meta-GGAs). It missed our check on the differences between one host's dopants. The array's shape matters. For 147 dopants in two shapes of cell, scaled to one concentration, r²SCAN's change of gap differed by a median of 0.012 eV (28% of it), and for one in ten by over 0.04 eV, or more than its own size. The edges are the host's own, at Γ and at Γ, and each is the mean of any states that the dopant splits, at one k-point of the cell. Its own states, a split-off one or another valley may lie further into the gap."], "members": [{"member": "Be", "HSE06": 0.047, "r²SCAN": 0.085, "TASK": 0.091, "LAK": 0.061}, {"member": "C", "note": "In HSE06, r²SCAN, TASK and LAK its carriers are neither clearly free nor clearly bound. In HSE06, r²SCAN, TASK and LAK a band edge isn't well defined."}, {"member": "Mg", "HSE06": 0.048, "r²SCAN": 0.074, "TASK": 0.094, "LAK": 0.054}, {"member": "Si", "HSE06": -0.128, "r²SCAN": -0.084, "TASK": -0.08, "LAK": -0.095}, {"member": "Zn", "HSE06": -0.005, "r²SCAN": 0.016, "TASK": 0.016, "LAK": -0.004}, {"member": "Ge", "note": "In r²SCAN and LAK its effect on the Fermi level is uncertain. In r²SCAN and LAK it mixes so much with the band that its mass is rough.", "HSE06": -0.268, "r²SCAN": -0.207, "TASK": -0.25, "LAK": -0.234}, {"member": "Cd", "HSE06": -0.039, "r²SCAN": -0.022, "TASK": -0.027, "LAK": -0.048}, {"member": "Sn", "HSE06": -0.048, "r²SCAN": -0.018, "TASK": -0.051, "LAK": -0.031}], "agreement": {"margin": 0.01, "all methods": {"on_each_member's_sign": {"agree": 6, "disagree": 0, "too_close_to_tell": 1}, "on_each_pair's_order": {"agree": 19, "disagree": 1, "too_close_to_tell": 1}}, "r²SCAN against HSE06": {"on_each_member's_sign": {"agree": 6, "disagree": 0, "too_close_to_tell": 1}, "on_each_pair's_order": {"agree": 19, "disagree": 0, "too_close_to_tell": 2}, "mean_difference": 0.0339, "mean_absolute_difference_as_percent_of_the_mean_size": 40.7, "mean_absolute_difference_in_changes_between_members_as_percent_of_their_mean_size": 14.2}, "TASK against HSE06": {"on_each_member's_sign": {"agree": 6, "disagree": 0, "too_close_to_tell": 1}, "on_each_pair's_order": {"agree": 19, "disagree": 0, "too_close_to_tell": 2}, "mean_difference": 0.0266, "mean_absolute_difference_as_percent_of_the_mean_size": 32.9, "mean_absolute_difference_in_changes_between_members_as_percent_of_their_mean_size": 18.4}, "LAK against HSE06": {"on_each_member's_sign": {"agree": 6, "disagree": 0, "too_close_to_tell": 1}, "on_each_pair's_order": {"agree": 19, "disagree": 0, "too_close_to_tell": 2}, "mean_difference": 0.0137, "mean_absolute_difference_as_percent_of_the_mean_size": 19.6, "mean_absolute_difference_in_changes_between_members_as_percent_of_their_mean_size": 15.2}}}, {"quantity": "the change in the gap once the lattice is free, in eV", "methods_and_checks": ["Plane-wave PAW calculations in VASP 6.6.1 (our patched build) of ordered supercells with the undoped lattice, on r²SCAN's structures (with rVV10 in a layered host), with no spin–orbit coupling. Our own script unfolds their bands onto the host's. None of these functionals has the carriers' dynamical screening, which narrows a real doped crystal's gap, and only the hybrid has part of their exchange. The gap's narrowing by carriers missed our check: for Si in β-Ga₂O₃ and Zn in GaAs, HSE06 gave only about 12% of that inferred from measurements, and the meta-GGAs about 5%. For 11 isovalent dopants in tetrahedral hosts and In₂O₃, HSE06's change of gap, with the lattice free, always had the measured sign, and a median error of 0.02 eV, or 18% (15 to 34% in the meta-GGAs). It missed our check on the differences between one host's dopants. The array's shape matters. For 147 dopants in two shapes of cell, scaled to one concentration, r²SCAN's change of gap differed by a median of 0.012 eV (28% of it), and for one in ten by over 0.04 eV, or more than its own size. The edges are the host's own, at Γ and at Γ, and each is the mean of any states that the dopant splits, at one k-point of the cell. Its own states, a split-off one or another valley may lie further into the gap. To that is added the undoped host's change of gap, in r²SCAN, under the strain that would free the doped cell."], "members": [{"member": "Be", "HSE06": 0.176, "r²SCAN": 0.214, "TASK": 0.219, "LAK": 0.189}, {"member": "C", "note": "In HSE06, r²SCAN, TASK and LAK its carriers are neither clearly free nor clearly bound. In HSE06, r²SCAN, TASK and LAK a band edge isn't well defined."}, {"member": "Mg", "HSE06": -0.017, "r²SCAN": 0.009, "TASK": 0.029, "LAK": -0.011}, {"member": "Si", "HSE06": -0.17, "r²SCAN": -0.126, "TASK": -0.122, "LAK": -0.137}, {"member": "Zn", "HSE06": 0.023, "r²SCAN": 0.044, "TASK": 0.044, "LAK": 0.024}, {"member": "Ge", "note": "In r²SCAN and LAK its effect on the Fermi level is uncertain. In r²SCAN and LAK it mixes so much with the band that its mass is rough.", "HSE06": -0.335, "r²SCAN": -0.274, "TASK": -0.317, "LAK": -0.301}, {"member": "Cd", "HSE06": -0.109, "r²SCAN": -0.091, "TASK": -0.096, "LAK": -0.117}, {"member": "Sn", "HSE06": -0.211, "r²SCAN": -0.18, "TASK": -0.213, "LAK": -0.193}], "agreement": {"margin": 0.01, "all methods": {"on_each_member's_sign": {"agree": 6, "disagree": 1}, "on_each_pair's_order": {"agree": 21, "disagree": 0}}, "r²SCAN against HSE06": {"on_each_member's_sign": {"agree": 6, "disagree": 0, "too_close_to_tell": 1}, "on_each_pair's_order": {"agree": 21, "disagree": 0}, "mean_difference": 0.0341, "mean_absolute_difference_as_percent_of_the_mean_size": 23.0, "mean_absolute_difference_in_changes_between_members_as_percent_of_their_mean_size": 8.7}, "TASK against HSE06": {"on_each_member's_sign": {"agree": 6, "disagree": 1}, "on_each_pair's_order": {"agree": 21, "disagree": 0}, "mean_difference": 0.0267, "mean_absolute_difference_as_percent_of_the_mean_size": 18.3, "mean_absolute_difference_in_changes_between_members_as_percent_of_their_mean_size": 11.2}, "LAK against HSE06": {"on_each_member's_sign": {"agree": 7, "disagree": 0}, "on_each_pair's_order": {"agree": 21, "disagree": 0}, "mean_difference": 0.0139, "mean_absolute_difference_as_percent_of_the_mean_size": 10.9, "mean_absolute_difference_in_changes_between_members_as_percent_of_their_mean_size": 9.4}}}, {"quantity": "the Fermi level's depth into the valence band, in eV", "methods_and_checks": ["Plane-wave PAW calculations in VASP 6.6.1 (our patched build) of ordered supercells with the undoped lattice, on r²SCAN's structures (with rVV10 in a layered host), with no spin–orbit coupling. Our own script unfolds their bands onto the host's. The rise of the absorption edge, or of the Fermi level over the valence edge, missed our check: for 10 donors in oxides and GaN, HSE06's was always above the measured one, by a median of 0.24 eV, or 82%, and the meta-GGAs' by 0.23 to 0.29 eV. It had the right order in 39 of the 41 pairs of one lab's samples that differ by over 0.05 eV. Between two shapes of cell, for 120 donors and acceptors in r²SCAN, the dopant's effect on the Fermi level differed by a median of 0.006 eV (2% of its depth), and for one in ten by over 0.04 eV (9%). Its effect on the mass differed by under 4% of the mass for nine in ten."], "members": [{"member": "Be", "HSE06": 0.384, "r²SCAN": 0.38, "TASK": 0.406, "LAK": 0.383}, {"member": "Mg", "HSE06": 0.359, "r²SCAN": 0.355, "TASK": 0.379, "LAK": 0.357}, {"member": "Zn", "HSE06": 0.378, "r²SCAN": 0.375, "TASK": 0.4, "LAK": 0.375}, {"member": "Cd", "HSE06": 0.364, "r²SCAN": 0.361, "TASK": 0.383, "LAK": 0.359}], "agreement": {"margin": 0.03, "all methods": {"on_each_member's_sign": {"agree": 4, "disagree": 0}, "on_each_pair's_order": {"agree": 0, "disagree": 0, "too_close_to_tell": 6}}, "r²SCAN against HSE06": {"on_each_member's_sign": {"agree": 4, "disagree": 0}, "on_each_pair's_order": {"agree": 0, "disagree": 0, "too_close_to_tell": 6}, "mean_difference": -0.0035, "mean_absolute_difference_as_percent_of_the_mean_size": 0.9, "mean_absolute_difference_in_changes_between_members_as_percent_of_their_mean_size": null}, "TASK against HSE06": {"on_each_member's_sign": {"agree": 4, "disagree": 0}, "on_each_pair's_order": {"agree": 0, "disagree": 0, "too_close_to_tell": 6}, "mean_difference": 0.0208, "mean_absolute_difference_as_percent_of_the_mean_size": 5.6, "mean_absolute_difference_in_changes_between_members_as_percent_of_their_mean_size": null}, "LAK against HSE06": {"on_each_member's_sign": {"agree": 4, "disagree": 0}, "on_each_pair's_order": {"agree": 0, "disagree": 0, "too_close_to_tell": 6}, "mean_difference": -0.00275, "mean_absolute_difference_as_percent_of_the_mean_size": 0.7, "mean_absolute_difference_in_changes_between_members_as_percent_of_their_mean_size": null}}}, {"quantity": "the holes' optical mass, in free electron masses", "methods_and_checks": ["Plane-wave PAW calculations in VASP 6.6.1 (our patched build) of ordered supercells with the undoped lattice, on r²SCAN's structures (with rVV10 in a layered host), with no spin–orbit coupling. Our own script unfolds their bands onto the host's. The masses missed our check against measured plasma energies: for 10 pairs of host and dopant, HSE06's median error was 32%, and the meta-GGAs' 19 to 34%. In HSE06, Mo in In₂O₃ got no mass, and counts as a miss. P in Ge was within 1%, Sn in In₂O₃ about 10% too light, C in GaAs 45% too heavy, and Nb in SrTiO₃ 65% too light. Two labs' masses for Al in ZnO themselves differ by a factor of 1.8. Between two shapes of cell, for 120 donors and acceptors in r²SCAN, the dopant's effect on the Fermi level differed by a median of 0.006 eV (2% of its depth), and for one in ten by over 0.04 eV (9%). Its effect on the mass differed by under 4% of the mass for nine in ten."], "members": [{"member": "Be", "HSE06": 0.347, "r²SCAN": 0.348, "TASK": 0.334, "LAK": 0.353}, {"member": "Mg", "HSE06": 0.361, "r²SCAN": 0.364, "TASK": 0.353, "LAK": 0.37}, {"member": "Zn", "HSE06": 0.343, "r²SCAN": 0.343, "TASK": 0.331, "LAK": 0.349}, {"member": "Cd", "HSE06": 0.347, "r²SCAN": 0.349, "TASK": 0.337, "LAK": 0.356}], "agreement": {"margin": 0.03, "all methods": {"on_each_member's_sign": {"agree": 4, "disagree": 0}, "on_each_pair's_order": {"agree": 0, "disagree": 0, "too_close_to_tell": 6}}, "r²SCAN against HSE06": {"on_each_member's_sign": {"agree": 4, "disagree": 0}, "on_each_pair's_order": {"agree": 0, "disagree": 0, "too_close_to_tell": 6}, "mean_difference": 0.0015, "mean_absolute_difference_as_percent_of_the_mean_size": 0.4, "mean_absolute_difference_in_changes_between_members_as_percent_of_their_mean_size": null}, "TASK against HSE06": {"on_each_member's_sign": {"agree": 4, "disagree": 0}, "on_each_pair's_order": {"agree": 0, "disagree": 0, "too_close_to_tell": 6}, "mean_difference": -0.0107, "mean_absolute_difference_as_percent_of_the_mean_size": 3.1, "mean_absolute_difference_in_changes_between_members_as_percent_of_their_mean_size": null}, "LAK against HSE06": {"on_each_member's_sign": {"agree": 4, "disagree": 0}, "on_each_pair's_order": {"agree": 0, "disagree": 0, "too_close_to_tell": 6}, "mean_difference": 0.0075, "mean_absolute_difference_as_percent_of_the_mean_size": 2.1, "mean_absolute_difference_in_changes_between_members_as_percent_of_their_mean_size": null}}}, {"quantity": "the holes' optical mass over that of the undoped host's rigid bands with as many, less one, in %", "methods_and_checks": ["Plane-wave PAW calculations in VASP 6.6.1 (our patched build) of ordered supercells with the undoped lattice, on r²SCAN's structures (with rVV10 in a layered host), with no spin–orbit coupling. Our own script unfolds their bands onto the host's. Between two shapes of cell, for 120 donors and acceptors in r²SCAN, the dopant's effect on the Fermi level differed by a median of 0.006 eV (2% of its depth), and for one in ten by over 0.04 eV (9%). Its effect on the mass differed by under 4% of the mass for nine in ten."], "members": [{"member": "Be", "HSE06": 1.0, "r²SCAN": 1.0, "TASK": 1.0, "LAK": 1.0}, {"member": "Mg", "HSE06": 5.0, "r²SCAN": 6.0, "TASK": 7.0, "LAK": 6.0}, {"member": "Zn", "HSE06": 0.0, "r²SCAN": 0.0, "TASK": 0.0, "LAK": 0.0}, {"member": "Cd", "HSE06": 1.0, "r²SCAN": 2.0, "TASK": 2.0, "LAK": 2.0}], "agreement": {"margin": 8.0, "all methods": {"on_each_member's_sign": {"agree": 0, "disagree": 0, "too_close_to_tell": 4}, "on_each_pair's_order": {"agree": 0, "disagree": 0, "too_close_to_tell": 6}}, "r²SCAN against HSE06": {"on_each_member's_sign": {"agree": 0, "disagree": 0, "too_close_to_tell": 4}, "on_each_pair's_order": {"agree": 0, "disagree": 0, "too_close_to_tell": 6}, "mean_difference": 0.5, "mean_absolute_difference_as_percent_of_the_mean_size": null, "mean_absolute_difference_in_changes_between_members_as_percent_of_their_mean_size": null}, "TASK against HSE06": {"on_each_member's_sign": {"agree": 0, "disagree": 0, "too_close_to_tell": 4}, "on_each_pair's_order": {"agree": 0, "disagree": 0, "too_close_to_tell": 6}, "mean_difference": 0.75, "mean_absolute_difference_as_percent_of_the_mean_size": null, "mean_absolute_difference_in_changes_between_members_as_percent_of_their_mean_size": null}, "LAK against HSE06": {"on_each_member's_sign": {"agree": 0, "disagree": 0, "too_close_to_tell": 4}, "on_each_pair's_order": {"agree": 0, "disagree": 0, "too_close_to_tell": 6}, "mean_difference": 0.5, "mean_absolute_difference_as_percent_of_the_mean_size": null, "mean_absolute_difference_in_changes_between_members_as_percent_of_their_mean_size": null}}}, {"quantity": "the rise of the vertical absorption edge with holes, at the undoped lattice, in eV", "methods_and_checks": ["Plane-wave PAW calculations in VASP 6.6.1 (our patched build) of ordered supercells with the undoped lattice, on r²SCAN's structures (with rVV10 in a layered host), with no spin–orbit coupling. Our own script unfolds their bands onto the host's. None of these functionals has the carriers' dynamical screening, which narrows a real doped crystal's gap, and only the hybrid has part of their exchange. The rise of the absorption edge, or of the Fermi level over the valence edge, missed our check: for 10 donors in oxides and GaN, HSE06's was always above the measured one, by a median of 0.24 eV, or 82%, and the meta-GGAs' by 0.23 to 0.29 eV. It had the right order in 39 of the 41 pairs of one lab's samples that differ by over 0.05 eV."], "members": [{"member": "Be", "HSE06": 0.725, "r²SCAN": 0.771, "TASK": 0.794, "LAK": 0.734}, {"member": "Mg", "HSE06": 0.701, "r²SCAN": 0.734, "TASK": 0.77, "LAK": 0.702}, {"member": "Zn", "HSE06": 0.667, "r²SCAN": 0.696, "TASK": 0.714, "LAK": 0.663}, {"member": "Cd", "HSE06": 0.618, "r²SCAN": 0.644, "TASK": 0.654, "LAK": 0.603}], "agreement": {"margin": 0.03, "all methods": {"on_each_member's_sign": {"agree": 4, "disagree": 0}, "on_each_pair's_order": {"agree": 5, "disagree": 0, "too_close_to_tell": 1}}, "r²SCAN against HSE06": {"on_each_member's_sign": {"agree": 4, "disagree": 0}, "on_each_pair's_order": {"agree": 5, "disagree": 0, "too_close_to_tell": 1}, "mean_difference": 0.0335, "mean_absolute_difference_as_percent_of_the_mean_size": 4.9, "mean_absolute_difference_in_changes_between_members_as_percent_of_their_mean_size": 18.0}, "TASK against HSE06": {"on_each_member's_sign": {"agree": 4, "disagree": 0}, "on_each_pair's_order": {"agree": 5, "disagree": 0, "too_close_to_tell": 1}, "mean_difference": 0.0553, "mean_absolute_difference_as_percent_of_the_mean_size": 8.2, "mean_absolute_difference_in_changes_between_members_as_percent_of_their_mean_size": 34.1}, "LAK against HSE06": {"on_each_member's_sign": {"agree": 4, "disagree": 0}, "on_each_pair's_order": {"agree": 5, "disagree": 0, "too_close_to_tell": 1}, "mean_difference": -0.00225, "mean_absolute_difference_as_percent_of_the_mean_size": 1.1, "mean_absolute_difference_in_changes_between_members_as_percent_of_their_mean_size": 21.7}}}, {"quantity": "the lattice's mean linear strain over the dopants' density, in Å³", "methods_and_checks": [{"for": ["Be", "C", "Mg", "Zn", "Cd"], "about": "r²SCAN in VASP 6.6.1 (our patched build): the stress of an ordered supercell, relaxed at the undoped lattice, over the host's stiffness. Against measured lattices, for 17 dopants in Si, Ge, diamond, GaAs, GaSb and two oxides, the median error in the strain over the dopants' density was 0.25 Å³, or 9%, with every sign right, which passed our check. In those oxides, Nb's in SrTiO₃ was 1% too large, and Sn's in In₂O₃ 37% too small. It has no layered host."}, {"for": ["Si", "Ge", "Sn"], "about": "r²SCAN in VASP 6.6.1 (our patched build): the stress of an ordered supercell, relaxed at the undoped lattice, over the host's stiffness. Against measured lattices, for 17 dopants in Si, Ge, diamond, GaAs, GaSb and two oxides, the median error in the strain over the dopants' density was 0.25 Å³, or 9%, with every sign right, which passed our check. In those oxides, Nb's in SrTiO₃ was 1% too large, and Sn's in In₂O₃ 37% too small. It has no layered host. "}], "members": [{"member": "Be", "r²SCAN": -5.12}, {"member": "C", "note": "In HSE06, r²SCAN, TASK and LAK its carriers are neither clearly free nor clearly bound. In HSE06, r²SCAN, TASK and LAK a band edge isn't well defined.", "r²SCAN": -7.56}, {"member": "Mg", "r²SCAN": 2.59}, {"member": "Si", "r²SCAN": 1.68}, {"member": "Zn", "r²SCAN": -1.11}, {"member": "Ge", "note": "In r²SCAN and LAK its effect on the Fermi level is uncertain. In r²SCAN and LAK it mixes so much with the band that its mass is rough.", "r²SCAN": 2.68}, {"member": "Cd", "r²SCAN": 2.75}, {"member": "Sn", "r²SCAN": 6.46}]}, {"quantity": "the scattering potential for holes, in eV Å³", "methods_and_checks": ["Plane-wave PAW calculations in VASP 6.6.1 (our patched build) of ordered supercells with the undoped lattice, on r²SCAN's structures (with rVV10 in a layered host), with no spin–orbit coupling. Our own script unfolds their bands onto the host's. The array folds host states near the valence edge onto each other, and the dopant's self-consistent potential mixes them. The scattering potential is the root-mean-square matrix element between those that first become nearly level, about 0.32 eV from the edge and 0.73 Å⁻¹ apart, times the cell's volume. Where a second band is nearly level at the same wavevector, the mean includes the element with it too, which may be zero by symmetry. In the Born approximation the rate of scattering between them goes as its square. It isn't a mobility, and says nothing of scattering between other states. It's left out where the dopant mixes them strongly with further levels. It hasn't been checked against measurements."], "members": [{"member": "Be", "HSE06": 15.0, "r²SCAN": 16.0, "TASK": 21.0, "LAK": 17.0}, {"member": "Mg", "HSE06": 63.0, "r²SCAN": 63.0, "TASK": 65.0, "LAK": 65.0}, {"member": "Zn", "HSE06": 63.0, "r²SCAN": 64.0, "TASK": 71.0, "LAK": 69.0}, {"member": "Cd", "HSE06": 100.0, "r²SCAN": 100.0, "TASK": 110.0, "LAK": 110.0}], "agreement": {"margin": 10.0, "all methods": {"on_each_member's_sign": {"agree": 4, "disagree": 0}, "on_each_pair's_order": {"agree": 5, "disagree": 0, "too_close_to_tell": 1}}, "r²SCAN against HSE06": {"on_each_member's_sign": {"agree": 4, "disagree": 0}, "on_each_pair's_order": {"agree": 5, "disagree": 0, "too_close_to_tell": 1}, "mean_difference": 0.5, "mean_absolute_difference_as_percent_of_the_mean_size": 0.8, "mean_absolute_difference_in_changes_between_members_as_percent_of_their_mean_size": 1.6}, "TASK against HSE06": {"on_each_member's_sign": {"agree": 4, "disagree": 0}, "on_each_pair's_order": {"agree": 5, "disagree": 0, "too_close_to_tell": 1}, "mean_difference": 6.5, "mean_absolute_difference_as_percent_of_the_mean_size": 10.8, "mean_absolute_difference_in_changes_between_members_as_percent_of_their_mean_size": 10.2}, "LAK against HSE06": {"on_each_member's_sign": {"agree": 4, "disagree": 0}, "on_each_pair's_order": {"agree": 5, "disagree": 0, "too_close_to_tell": 1}, "mean_difference": 5.0, "mean_absolute_difference_as_percent_of_the_mean_size": 8.3, "mean_absolute_difference_in_changes_between_members_as_percent_of_their_mean_size": 11.0}}}, {"quantity": "the Fermi level's depth into the conduction band, in eV", "methods_and_checks": ["Plane-wave PAW calculations in VASP 6.6.1 (our patched build) of ordered supercells with the undoped lattice, on r²SCAN's structures (with rVV10 in a layered host), with no spin–orbit coupling. Our own script unfolds their bands onto the host's. The rise of the absorption edge, or of the Fermi level over the valence edge, missed our check: for 10 donors in oxides and GaN, HSE06's was always above the measured one, by a median of 0.24 eV, or 82%, and the meta-GGAs' by 0.23 to 0.29 eV. It had the right order in 39 of the 41 pairs of one lab's samples that differ by over 0.05 eV. Between two shapes of cell, for 120 donors and acceptors in r²SCAN, the dopant's effect on the Fermi level differed by a median of 0.006 eV (2% of its depth), and for one in ten by over 0.04 eV (9%). Its effect on the mass differed by under 4% of the mass for nine in ten."], "members": [{"member": "Si", "HSE06": 0.669, "r²SCAN": 0.68, "TASK": 0.701, "LAK": 0.6}, {"member": "Ge", "note": "In r²SCAN and LAK its effect on the Fermi level is uncertain. In r²SCAN and LAK it mixes so much with the band that its mass is rough.", "r²SCAN": 0.668, "LAK": 0.596}, {"member": "Sn", "HSE06": 0.587, "r²SCAN": 0.609, "TASK": 0.612, "LAK": 0.531}], "agreement": {"margin": 0.03, "all methods": {"on_each_member's_sign": {"agree": 3, "disagree": 0}, "on_each_pair's_order": {"agree": 2, "disagree": 0, "too_close_to_tell": 1}}, "LAK against r²SCAN": {"on_each_member's_sign": {"agree": 3, "disagree": 0}, "on_each_pair's_order": {"agree": 2, "disagree": 0, "too_close_to_tell": 1}, "mean_difference": -0.0767, "mean_absolute_difference_as_percent_of_the_mean_size": 11.8, "mean_absolute_difference_in_changes_between_members_as_percent_of_their_mean_size": 11.3}, "HSE06 against r²SCAN": {"on_each_member's_sign": {"agree": 2, "disagree": 0}, "on_each_pair's_order": {"agree": 1, "disagree": 0}, "mean_difference": -0.0165, "mean_absolute_difference_as_percent_of_the_mean_size": 2.6, "mean_absolute_difference_in_changes_between_members_as_percent_of_their_mean_size": 15.5}, "TASK against r²SCAN": {"on_each_member's_sign": {"agree": 2, "disagree": 0}, "on_each_pair's_order": {"agree": 1, "disagree": 0}, "mean_difference": 0.012, "mean_absolute_difference_as_percent_of_the_mean_size": 1.9, "mean_absolute_difference_in_changes_between_members_as_percent_of_their_mean_size": 25.4}}}, {"quantity": "the electrons' optical mass, in free electron masses", "methods_and_checks": ["Plane-wave PAW calculations in VASP 6.6.1 (our patched build) of ordered supercells with the undoped lattice, on r²SCAN's structures (with rVV10 in a layered host), with no spin–orbit coupling. Our own script unfolds their bands onto the host's. The masses missed our check against measured plasma energies: for 10 pairs of host and dopant, HSE06's median error was 32%, and the meta-GGAs' 19 to 34%. In HSE06, Mo in In₂O₃ got no mass, and counts as a miss. P in Ge was within 1%, Sn in In₂O₃ about 10% too light, C in GaAs 45% too heavy, and Nb in SrTiO₃ 65% too light. Two labs' masses for Al in ZnO themselves differ by a factor of 1.8. Between two shapes of cell, for 120 donors and acceptors in r²SCAN, the dopant's effect on the Fermi level differed by a median of 0.006 eV (2% of its depth), and for one in ten by over 0.04 eV (9%). Its effect on the mass differed by under 4% of the mass for nine in ten."], "members": [{"member": "Si", "HSE06": 0.201, "r²SCAN": 0.205, "TASK": 0.204, "LAK": 0.212}, {"member": "Ge", "note": "In r²SCAN and LAK its effect on the Fermi level is uncertain. In r²SCAN and LAK it mixes so much with the band that its mass is rough.", "r²SCAN": 0.203, "LAK": 0.211}, {"member": "Sn", "HSE06": 0.198, "r²SCAN": 0.201, "TASK": 0.2, "LAK": 0.209}], "agreement": {"margin": 0.02, "all methods": {"on_each_member's_sign": {"agree": 3, "disagree": 0}, "on_each_pair's_order": {"agree": 0, "disagree": 0, "too_close_to_tell": 3}}, "LAK against r²SCAN": {"on_each_member's_sign": {"agree": 3, "disagree": 0}, "on_each_pair's_order": {"agree": 0, "disagree": 0, "too_close_to_tell": 3}, "mean_difference": 0.00767, "mean_absolute_difference_as_percent_of_the_mean_size": 3.8, "mean_absolute_difference_in_changes_between_members_as_percent_of_their_mean_size": null}, "HSE06 against r²SCAN": {"on_each_member's_sign": {"agree": 2, "disagree": 0}, "on_each_pair's_order": {"agree": 0, "disagree": 0, "too_close_to_tell": 1}, "mean_difference": -0.0035, "mean_absolute_difference_as_percent_of_the_mean_size": 1.7, "mean_absolute_difference_in_changes_between_members_as_percent_of_their_mean_size": null}, "TASK against r²SCAN": {"on_each_member's_sign": {"agree": 2, "disagree": 0}, "on_each_pair's_order": {"agree": 0, "disagree": 0, "too_close_to_tell": 1}, "mean_difference": -0.001, "mean_absolute_difference_as_percent_of_the_mean_size": 0.5, "mean_absolute_difference_in_changes_between_members_as_percent_of_their_mean_size": null}}}, {"quantity": "the electrons' optical mass over that of the undoped host's rigid bands with as many, less one, in %", "methods_and_checks": ["Plane-wave PAW calculations in VASP 6.6.1 (our patched build) of ordered supercells with the undoped lattice, on r²SCAN's structures (with rVV10 in a layered host), with no spin–orbit coupling. Our own script unfolds their bands onto the host's. Between two shapes of cell, for 120 donors and acceptors in r²SCAN, the dopant's effect on the Fermi level differed by a median of 0.006 eV (2% of its depth), and for one in ten by over 0.04 eV (9%). Its effect on the mass differed by under 4% of the mass for nine in ten."], "members": [{"member": "Si", "HSE06": 0.0, "r²SCAN": 1.0, "TASK": 1.0, "LAK": 1.0}, {"member": "Ge", "note": "In r²SCAN and LAK its effect on the Fermi level is uncertain. In r²SCAN and LAK it mixes so much with the band that its mass is rough.", "r²SCAN": 0.0, "LAK": 1.0}, {"member": "Sn", "HSE06": -2.0, "r²SCAN": -1.0, "TASK": -1.0, "LAK": -1.0}], "agreement": {"margin": 8.0, "all methods": {"on_each_member's_sign": {"agree": 0, "disagree": 0, "too_close_to_tell": 3}, "on_each_pair's_order": {"agree": 0, "disagree": 0, "too_close_to_tell": 3}}, "LAK against r²SCAN": {"on_each_member's_sign": {"agree": 0, "disagree": 0, "too_close_to_tell": 3}, "on_each_pair's_order": {"agree": 0, "disagree": 0, "too_close_to_tell": 3}, "mean_difference": 0.333, "mean_absolute_difference_as_percent_of_the_mean_size": null, "mean_absolute_difference_in_changes_between_members_as_percent_of_their_mean_size": null}, "HSE06 against r²SCAN": {"on_each_member's_sign": {"agree": 0, "disagree": 0, "too_close_to_tell": 2}, "on_each_pair's_order": {"agree": 0, "disagree": 0, "too_close_to_tell": 1}, "mean_difference": -1.0, "mean_absolute_difference_as_percent_of_the_mean_size": null, "mean_absolute_difference_in_changes_between_members_as_percent_of_their_mean_size": null}, "TASK against r²SCAN": {"on_each_member's_sign": {"agree": 0, "disagree": 0, "too_close_to_tell": 2}, "on_each_pair's_order": {"agree": 0, "disagree": 0, "too_close_to_tell": 1}, "mean_difference": 0.0, "mean_absolute_difference_as_percent_of_the_mean_size": null, "mean_absolute_difference_in_changes_between_members_as_percent_of_their_mean_size": null}}}, {"quantity": "the rise of the vertical absorption edge with electrons, at the undoped lattice, in eV", "methods_and_checks": ["Plane-wave PAW calculations in VASP 6.6.1 (our patched build) of ordered supercells with the undoped lattice, on r²SCAN's structures (with rVV10 in a layered host), with no spin–orbit coupling. Our own script unfolds their bands onto the host's. None of these functionals has the carriers' dynamical screening, which narrows a real doped crystal's gap, and only the hybrid has part of their exchange. The rise of the absorption edge, or of the Fermi level over the valence edge, missed our check: for 10 donors in oxides and GaN, HSE06's was always above the measured one, by a median of 0.24 eV, or 82%, and the meta-GGAs' by 0.23 to 0.29 eV. It had the right order in 39 of the 41 pairs of one lab's samples that differ by over 0.05 eV."], "members": [{"member": "Si", "HSE06": 0.574, "r²SCAN": 0.628, "TASK": 0.673, "LAK": 0.536}, {"member": "Ge", "note": "In r²SCAN and LAK its effect on the Fermi level is uncertain. In r²SCAN and LAK it mixes so much with the band that its mass is rough.", "r²SCAN": 0.493, "LAK": 0.392}, {"member": "Sn", "HSE06": 0.571, "r²SCAN": 0.624, "TASK": 0.613, "LAK": 0.531}], "agreement": {"margin": 0.03, "all methods": {"on_each_member's_sign": {"agree": 3, "disagree": 0}, "on_each_pair's_order": {"agree": 2, "disagree": 0, "too_close_to_tell": 1}}, "LAK against r²SCAN": {"on_each_member's_sign": {"agree": 3, "disagree": 0}, "on_each_pair's_order": {"agree": 2, "disagree": 0, "too_close_to_tell": 1}, "mean_difference": -0.0953, "mean_absolute_difference_as_percent_of_the_mean_size": 16.4, "mean_absolute_difference_in_changes_between_members_as_percent_of_their_mean_size": 6.7}, "HSE06 against r²SCAN": {"on_each_member's_sign": {"agree": 2, "disagree": 0}, "on_each_pair's_order": {"agree": 0, "disagree": 0, "too_close_to_tell": 1}, "mean_difference": -0.0535, "mean_absolute_difference_as_percent_of_the_mean_size": 8.5, "mean_absolute_difference_in_changes_between_members_as_percent_of_their_mean_size": null}, "TASK against r²SCAN": {"on_each_member's_sign": {"agree": 2, "disagree": 0}, "on_each_pair's_order": {"agree": 0, "disagree": 0, "too_close_to_tell": 1}, "mean_difference": 0.017, "mean_absolute_difference_as_percent_of_the_mean_size": 4.5, "mean_absolute_difference_in_changes_between_members_as_percent_of_their_mean_size": null}}}, {"quantity": "the scattering potential for electrons, in eV Å³", "methods_and_checks": ["Plane-wave PAW calculations in VASP 6.6.1 (our patched build) of ordered supercells with the undoped lattice, on r²SCAN's structures (with rVV10 in a layered host), with no spin–orbit coupling. Our own script unfolds their bands onto the host's. The array folds host states near the conduction edge onto each other, and the dopant's self-consistent potential mixes them. The scattering potential is the root-mean-square matrix element between those that first become nearly level, about 0.17 eV from the edge and 1.03 Å⁻¹ apart, times the cell's volume. Where a second band is nearly level at the same wavevector, the mean includes the element with it too, which may be zero by symmetry. In the Born approximation the rate of scattering between them goes as its square. It isn't a mobility, and says nothing of scattering between other states. It's left out where the dopant mixes them strongly with further levels. It hasn't been checked against measurements."], "members": [{"member": "Si", "HSE06": 58.0, "r²SCAN": 47.0, "TASK": 43.0, "LAK": 47.0}, {"member": "Ge", "note": "In r²SCAN and LAK its effect on the Fermi level is uncertain. In r²SCAN and LAK it mixes so much with the band that its mass is rough.", "HSE06": 110.0, "r²SCAN": 96.0, "TASK": 110.0, "LAK": 97.0}, {"member": "Sn", "HSE06": 57.0, "r²SCAN": 48.0, "TASK": 68.0, "LAK": 46.0}], "agreement": {"margin": 10.0, "all methods": {"on_each_member's_sign": {"agree": 3, "disagree": 0}, "on_each_pair's_order": {"agree": 2, "disagree": 0, "too_close_to_tell": 1}}, "r²SCAN against HSE06": {"on_each_member's_sign": {"agree": 3, "disagree": 0}, "on_each_pair's_order": {"agree": 2, "disagree": 0, "too_close_to_tell": 1}, "mean_difference": -11.3, "mean_absolute_difference_as_percent_of_the_mean_size": 15.1, "mean_absolute_difference_in_changes_between_members_as_percent_of_their_mean_size": 9.4}, "TASK against HSE06": {"on_each_member's_sign": {"agree": 3, "disagree": 0}, "on_each_pair's_order": {"agree": 2, "disagree": 0, "too_close_to_tell": 1}, "mean_difference": -1.33, "mean_absolute_difference_as_percent_of_the_mean_size": 11.6, "mean_absolute_difference_in_changes_between_members_as_percent_of_their_mean_size": 49.1}, "LAK against HSE06": {"on_each_member's_sign": {"agree": 3, "disagree": 0}, "on_each_pair's_order": {"agree": 2, "disagree": 0, "too_close_to_tell": 1}, "mean_difference": -11.7, "mean_absolute_difference_as_percent_of_the_mean_size": 15.6, "mean_absolute_difference_in_changes_between_members_as_percent_of_their_mean_size": 3.8}}}]}